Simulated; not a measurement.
{"formula": "BiInSn2Te5", "space_group": "Cmc2_1", "property": "refractive index and optical absorption", "method": {"name": "r²SCAN with spin–orbit coupling, by independent particles, with the shift that would give HSE06's gap without the coupling, and without excitons, local fields or phonons", "program": "dft", "known_error": "In our tests it missed 15 measured gaps of compounds of Tl, Pb or Bi by 0.4 eV on average, mostly too low, and eight refractive indices were 4% too high."}, "notes": ["Each transition is smeared by 0.1 eV, which limits how well an onset is placed.", "Local fields would lower the index and the absorption most for light polarised perpendicular to its layers. In our tests on four layered semiconductors, that index less the one within the layers was 0.2 to 0.6 too high, so a large birefringence may be half the real one, and a small one many times too small or of the wrong sign.", "The remaining notes are on the crystal's structure and ground state.", "The ground state's band edges weren't searched for again with spin–orbit coupling, so its gap with that may be too wide. The ground state's two gaps alone don't show whether spin–orbit coupling has inverted the bands.", "Without spin–orbit coupling, the gap in r²SCAN+rVV10 of a compound of Pb, Bi or Po can be far wider than the real one, as it is in PbTe and Bi₂Te₃.", "With spin–orbit coupling a gap in r²SCAN+rVV10 is usually too narrow, unless the bands are inverted, so it needn't be nearer the real one than the gap without."], "values": {"refractive_index_at_long_wavelengths": 4.46, "electronic_permittivity": 19.9, "refractive_index_at_589_nm": 4.32, "refractive_index_at_589_nm_by_polarisation": {"along a": 4.37, "along b": 4.53, "along c": 4.19}, "birefringence_at_long_wavelengths": 0.672, "birefringence_at_589_nm": 0.346, "abbe_number": null, "onset_of_direct_absorption_at_1_per_μm_eV": 0.89, "onset_above_band_gap_eV": 0.11, "onset_of_direct_absorption_at_10_per_μm_eV": 1.2, "direct_absorption_at_589_nm_per_μm": 56, "efficiency_of_an_ideal_solar_cell_0.5_μm_thick_by_direct_absorption_percent": 23.8}, "structure": {"cell": {"a": 4.348, "b": 19.713, "c": 14.19}, "sites": [["Bi", "4a", 0, 0.1991, 0], ["In", "4a", 0, 0.448, 0.3998], ["Sn", "4a", 0, 0.1222, 0.2945], ["Sn", "4a", 0, 0.1415, 0.6443], ["Te", "4a", 0, 0.034, 0.0211], ["Te", "4a", 0, 0.2936, 0.6613], ["Te", "4a", 0, 0.31, 0.3441], ["Te", "4a", 0, 0.3538, 0.9977], ["Te", "4a", 0, 0.4764, 0.7372]], "relaxed_in": "r²SCAN+rVV10", "starting_structure": "a calculated one from the Alexandria database"}, "ground_state": {"method": "r²SCAN+rVV10", "program": "dft", "energy_above_hull_meV_per_atom": 35, "magnetic_order": "none"}, "notes_on_the_results": {"notes": ["Every transition is moved up by 0.20 eV, which without the coupling would make the least direct gap 1.43 eV, as in HSE06. The coupling narrows r²SCAN's least direct gap by 0.61 eV, to 0.62 eV, which the shift makes 0.82 eV. It narrows r²SCAN's band gap by 0.44 eV, and the same change turns the 1.22 eV in HSE06 into 0.78 eV.", "Some polarisation reaches 1 per μm at 0.84 eV, and at 1.02 eV all of them do, a spread of 0.18 eV. By axis, it is first reached at 0.84 eV along a, 1.02 eV along b and 0.94 eV along c.", "Up to 8 eV, the mean ε₂, smoothed by 0.1 eV, has a peak of 23 at 1.8 eV.", "Light of 589 nm lies above the direct gap, so the index there is the real part of a complex one, which we haven't tested and which can change fast with the wavelength. The mean index doesn't rise from 656 nm to 486, where it is 4.73 and 3.82, so it has no Abbe number.", "Sunlight (AM1.5G) offers 55.7 mA/cm² above the band gap of 0.78 eV, of which a film 500 nm thick on a mirror, with no reflection at its front, absorbs 52.1. With only the radiative loss of a perfect absorber with that gap, a film's efficiency would be 23.8%.", "Without the coupling, by the same functional and shift, absorption would reach 1 per μm at 1.45 eV, which is 0.23 eV above its band gap of 1.22 eV; the spread between polarisations would be 0.11 eV; at 589 nm the absorption would be 61 per μm and the index 5.30; a film's efficiency would be 25.9%."]}, "run_times": {"this_property": ["r²SCAN single point, 2 runs (18 atoms): 21 s (20 k-points) and 51 s (80 k-points) on 4 vCPUs (AMD EPYC).", "r²SCAN single point with band energies, 3 runs (18 atoms, 20 k-points): from 21 s (bands at 28 k-points) to 32 s (bands at 43 k-points) on 16 vCPUs (AMD EPYC), summing to 75 s.", "r²SCAN single point with band energies (18 atoms, 20 k-points, bands at 15 k-points): 54 s on 4 vCPUs (AMD EPYC).", "HSE06 single point with band energies (18 atoms, 24 k-points, bands at 9 k-points): 75 s on 32 vCPUs (AMD EPYC).", "r²SCAN+SOC single point with band energies (18 atoms, 20 k-points, with a search for the band edges over many further k-points): 62 s on 16 vCPUs (AMD EPYC).", "r²SCAN+SOC single point with independent-particle optics (18 atoms, 81 k-points, 648-point k-mesh for the optics, 480 bands): 17 min on 16 vCPUs (AMD EPYC).", "r²SCAN single point with independent-particle optics (18 atoms, 81 k-points, 648-point k-mesh for the optics, 240 bands): 2.7 min on 16 vCPUs (AMD EPYC).", "r²SCAN single point with independent-particle optics (18 atoms, 40 k-points, 20-point k-mesh for the optics, 240 bands, k·p interpolation between the k-points): 3.4 min on 4 vCPUs (AMD EPYC).", "Together these used 7.0 vCPU-hours."]}}